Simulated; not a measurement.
{"title": "Y dissolved in NbSi₂", "series": ["Guests in NbSi₂, on the Nb site", "Guests in NbSi₂, on the Si site", "Y in silicides, on a metal's site", "Y in silicides, on a non-metal's site"], "method": "Plane-wave PAW DFT in our DFT code, in a neutral periodic cell of the ideal crystal, of fixed size, at 0 K, with no zero-point energy or spin–orbit coupling. The learned potential PET-OMat-S 1.0 proposed starting structures, and gives none of the values. r²SCAN relaxed them with quicker settings: a 2×2×2 k-mesh, a smearing of 0.2 eV, coarser grids, larger cores for a host's late metals, and plane waves that fade out around 390 eV. r²SCAN's energies are single points at those structures, on a 5×5×5 mesh (interpolated from a coarser one) with that cutoff at 390 eV and a search for lower electronic and magnetic states, and are extrapolated from a smearing of 0.1 eV to none. PBEsol, RPBE and optB86b-vdW gave single points on the coarse mesh, with spin only where r²SCAN has moments and with those structures stretched to each one's own lattice, and take r²SCAN's correction for the mesh.", "definitions": "A solution energy is that of putting one guest atom in the crystal, and is positive where that costs energy. The guest comes from hexagonal close-packed Y. A removed host atom goes to a reservoir at either of two limits. Each is where the host meets that pure element (body-centred cubic Nb; diamond-cubic Si) or, if that comes first, where the other element's vacancies cost nothing. Each method has its own limits, which are named as in r²SCAN. These are outer bounds, which ignore antisites, the host's other compounds and any that the guest would form. A relaxation volume is by how much the defect would swell the crystal at a fixed shape (which the bulk modulus also assumes), from the cell's pressure. The strain energy is roughly what that swelling would take off the solution energy, and hasn't been taken off. A route's highest saddle includes the making of any vacancy, and so is its activation energy in equilibrium, along its easiest direction. Routes and sites that aren't listed aren't compared, and may be lower.", "known_errors": "These solution energies haven't been checked against measurements. In compounds, activation energies were on average 51% off the measured ones, and 9 of 10 were too high. That misses our mark for the values. In tests, a final mesh 1.6 times as dense moved 9 solution energies by 0.03 eV on average (0.9% of their size, and 0.06 eV at most). Cells of twice the size moved 15 solution energies by 0.05 eV on average (1.4% of their size, and 0.19 eV at most). VASP in our DFT code's place moved 9 solution energies by 0.01 eV on average (0.3% of their size, and 0.03 eV at most).", "doubts": ["Some of these results are doubtful; see the notes after them."], "host": {"name": "NbSi₂", "structure": "CrSi₂ type", "space_group": "P6_222 (180)", "r²SCAN lattice constants, Å": [4.795, 4.795, 6.582], "r²SCAN bulk modulus, GPa": 185, "supercell": "162 sites, at least 13.16 Å from their images", "formation energy, eV per atom": {"r²SCAN": -0.54, "PBEsol": -0.66, "RPBE": -0.53, "optB86b-vdW": -0.53}, "r²SCAN mean Bader charges, e": {"Nb": 0.9, "Si": -0.45}, "r²SCAN chemical potentials, in eV from the pure elements'": {"Nb-rich": {"Nb": 0.0, "Si": -0.8}, "Si-rich": {"Nb": -1.61, "Si": 0.0}}}, "sites": {"on the Nb site": {"solution energy, eV": {"against pure Nb": {"r²SCAN": 1.9, "PBEsol": 1.65, "RPBE": 1.7, "optB86b-vdW": 1.47}, "Nb-rich": {"r²SCAN": 1.9, "PBEsol": 1.65, "RPBE": 1.7, "optB86b-vdW": 1.47}, "Si-rich": {"r²SCAN": 0.3, "PBEsol": -0.32, "RPBE": 0.12, "optB86b-vdW": -0.13}}, "agreement": "r²SCAN, PBEsol, RPBE and optB86b-vdW put its value against pure Nb from 1.47 to 1.90 eV, a spread of 23% of r²SCAN's value.", "in r²SCAN": {"guest's nearest atoms' distances, Å": {"Si": [2.7, 2.7, 2.7, 2.7, 2.81, 2.81, 2.81, 2.81, 2.91, 2.91], "Nb": [3.26, 3.26, 3.26, 3.26]}, "guest's Bader charge, e": 1.36, "guest's Bader volume, Å³": 12.7, "guest's moment, μB": 0.0, "relaxation volume, Å³": 11.8, "those distances in the perfect crystal, Å": {"Si": [2.61, 2.61, 2.61, 2.61, 2.74, 2.74, 2.74, 2.74, 2.84, 2.84], "Nb": [3.25, 3.25, 3.25, 3.25]}, "guest's distance from the site, Å": 0.0, "largest move of a host atom, Å": 0.09, "strain energy of the fixed cell, eV": 0.03, "atoms around the guest (x y z from it, Å)": "Si 1.27 0.68 2.28; Si -1.27 -0.68 2.28; Si 1.28 -0.68 -2.28; Si -1.28 0.68 -2.28; Si 2.47 -1.34 0.01; Si -2.47 1.34 0.01; Si 2.47 1.34 -0.01; Si -2.47 -1.34 -0.01; Si 0.00 2.91 0.00; Si 0.00 -2.91 0.00; Nb -1.20 -2.08 -2.21; Nb -1.20 2.08 2.21; Nb 1.19 2.08 -2.21; Nb 1.20 -2.08 2.21"}}, "on the Si site": {"solution energy, eV": {"against pure Si": {"r²SCAN": 2.86, "PBEsol": 2.97, "RPBE": 2.79, "optB86b-vdW": 2.58}, "Nb-rich": {"r²SCAN": 2.05, "PBEsol": 1.98, "RPBE": 2.0, "optB86b-vdW": 1.78}, "Si-rich": {"r²SCAN": 2.86, "PBEsol": 2.97, "RPBE": 2.79, "optB86b-vdW": 2.58}}, "agreement": "r²SCAN, PBEsol, RPBE and optB86b-vdW put its value against pure Si from 2.58 to 2.97 eV, a spread of 14% of r²SCAN's value.", "in r²SCAN": {"guest's nearest atoms' distances, Å": {"Si": [2.74, 2.75, 2.82, 2.87, 2.87, 3.12, 3.12, 3.27, 3.27], "Nb": [2.8, 2.8, 2.87, 2.87, 2.97]}, "guest's Bader charge, e": 1.35, "guest's Bader volume, Å³": 13.0, "guest's moment, μB": 0.0, "relaxation volume, Å³": 16.4, "those distances in the perfect crystal, Å": {"Si": [2.56, 2.56, 2.63, 2.84, 2.84, 3.16, 3.16], "Nb": [2.61, 2.61, 2.74, 2.74, 2.84]}, "guest's distance from the site, Å": 0.0, "largest move of a host atom, Å": 0.19, "strain energy of the fixed cell, eV": 0.07, "atoms around the guest (x y z from it, Å)": "Si -1.25 0.73 2.33; Si 0.01 -1.45 -2.33; Nb 1.33 -0.72 2.36; Nb 0.04 1.51 -2.36; Si -2.44 -1.41 0.00; Si 2.54 -1.32 0.05; Si 0.13 2.86 -0.05; Nb -2.46 1.47 0.03; Nb 0.04 -2.87 -0.03; Nb 2.57 1.48 0.00; Si -1.10 -1.96 2.16; Si -2.25 0.03 -2.16; Si 2.44 0.02 -2.18; Si 1.24 2.10 2.18"}}}, "compared": {"Nb-rich": {"lowest of these sites": {"r²SCAN": "Nb site", "PBEsol": "Nb site", "RPBE": "Nb site", "optB86b-vdW": "Nb site"}, "each route's highest saddle over the guest on its lowest site, eV": {"by Nb vacancies": {"r²SCAN": 8.43, "PBEsol": 8.4, "RPBE": 7.86, "optB86b-vdW": 7.99}}}, "Si-rich": {"lowest of these sites": {"r²SCAN": "Nb site", "PBEsol": "Nb site", "RPBE": "Nb site", "optB86b-vdW": "Nb site"}, "each route's highest saddle over the guest on its lowest site, eV": {"by Nb vacancies": {"r²SCAN": 6.83, "PBEsol": 6.43, "RPBE": 6.28, "optB86b-vdW": 6.4}}}}, "notes_on_the_results": {"doubts": ["The route by Nb vacancies has doubts, which its own record lists."]}, "run_times": ["r²SCAN relaxation of the perfect supercell, in our DFT code (162 atoms): 75 s on 16 vCPUs (AMD EPYC).", "r²SCAN single points at the full cutoff, on the fine mesh with a search for lower electronic states, and on the coarse mesh, in our DFT code, 3 runs (162 atoms): 34 to 38 s each on one H100.", "single points in PBEsol, RPBE, optB86b-vdW, in our DFT code, 3 runs (162 atoms): 10 to 15 s each on one H100.", "relaxations of a reference crystal or molecule in each functional, in our DFT code, 8 runs (1 to 9 atoms): 5 to 38 s each on 8 vCPUs (AMD EPYC, Intel Xeon).", "a search for single sites' forms with the learned potential PET-OMat-S 1.0, which only proposes structures, 2 runs (162 atoms): 40 to 53 s each on 4 vCPUs (Intel Xeon).", "r²SCAN relaxations of one site, in our DFT code, 2 runs (162 atoms): 131 to 163 s each on 8 vCPUs (AMD EPYC 9755)."]}